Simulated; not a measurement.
{"compound": "Zn4(C5H9O2)4(Et)4", "formula": "C28H56O8Zn4", "g_per_mol": 782.3, "ligands_with_charges_guessed_from_their_bond_lengths": {"C5H9O2": "[O-]CC1CCCO1, bound by 1 O to 3 metal atoms", "Et": "C[CH2-], bound by 1 C"}, "crystal": "The start is a measured structure (at 168 K, 2004, doi:10.1021/cm0493997; COD 4000444). As it's used here, it's in I4_1/a and is made of molecules, with 2 C28H56O8Zn4 in a primitive cell.", "method": "Plane-wave PAW DFT in VASP 6.6.1, at 520 eV, without spin–orbit coupling. rev-vdW-DF2 relaxed the crystal, with its cell and in its starting symmetry unless a mode at Γ proved clearly unstable, and the free molecule. r²SCAN-D4, r²SCAN+rVV10 and, in all but the dearest crystals, PBE0-D4 are single points on those structures. The compound is taken to stay this crystal and to evaporate whole: melting, other crystal forms, the loss of a ligand and decomposition weren't calculated, so a value doesn't show that it can be sublimed. Each molecule is in a cube that keeps it over 9 Å from its images, with a dipole correction. The crystal's k-mesh is 2×2×2 for its energies, in a primitive cell of 11.4×13.5×13.5 Å, and repeats over at least 10.5 Å for its relaxation. PBE0's exact exchange is cut off at 7 Å in both phases. No other size of molecule was tried in the vapour. Every method shares rev-vdW-DF2's harmonic vibrations. The crystal has no thermal expansion or disorder, which overstates the entropy of sublimation and the pressure. The gas is ideal, with one conformer and any mirror image. Above its melting point the real pressure is the liquid's, which is lower. The vibrations come from finite differences, of 0.007 Å in the gas and 0.007 Å in the crystal, in a cell of 192 atoms at one k-point, with Phonopy and no dipole–dipole correction. Imaginary modes count as real, and none as under 8 cm⁻¹. By our own approximation, each group that can turn has a weak further spring, so that its entropy tends to a free rotor's and doesn't grow without limit.", "known_errors": ["In a check against measurements, rev-vdW-DF2 met our marks for enthalpies and temperatures, but missed our mark for changes between like compounds. They're mostly halides, carbonyls, cyclopentadienyls and β-diketonates, with no amide or alkoxide. Some vibrations, single points and gases' shapes were redone after its first scores.", "On 69 measured crystals the enthalpy's mean error was 13% in rev-vdW-DF2, 13% in r²SCAN-D4, 19% in r²SCAN+rVV10 and 11% in PBE0-D4, with biases of +8%, +3%, +17% and +3%. Part of that is the measurements', as two of one compound differ by 13% on average, in the 39 that have several. In rev-vdW-DF2 the change between 92 like pairs was off by 14 kJ/mol (81% of its mean size), with the right sign in 40 of the 53 changes of 10 kJ/mol or more.", "On 29, the kelvins at which a measured pressure is reached were off by 8%, 12%, 8% and 12%, in that order of methods, and the pressures by a mean 1.0, 1.6, 1.0 and 1.7 powers of ten. For the 16 metal-organics, hypothetical packings included, log10 of the calculated pressure over the measured one averaged +1.2, +1.9, +0.1 and +2.4, and 9 M(acac)3's entropies of sublimation were 12 to 20% too high, which r²SCAN+rVV10's high enthalpies offset.", "Hypothetical packings were off by 24% in 25 enthalpies and 15% in 6 temperatures, in rev-vdW-DF2. The worst temperature, ZrBr4's, was off by -44%.", "A second DFT program, our DFT code, repeated 44 early crystals' static energies on the same structures. It differed by a mean 1.5% in r²SCAN+rVV10, but was always lower in rev-vdW-DF2: by 4 to 7% for compounds with carbon, and by up to 18% for halides.", "In small crystals, 680 eV (six tested) or finer grids (five) moved the static energies by 0.6% at most. Another 3 Å on the least vacuum and the mesh's least repeat (eleven) moved them by up to 0.3%, or 2% in SbI3. A larger cell for the vibrations moved six crystals' entropies by up to 1.6%, and their lowest optical modes by up to 7%, but in 39 whose first cell had forces of over 0.04 eV/Å it moved the entropy by up to 6%, and in 17 of those a low mode by 10 to 58%. ", "For a random 30 early molecules of over 35 atoms, a longer search of the gas's shapes, from another seed, gained at most 0.6 kJ/mol (0.3% of the static energy). "], "spin": {"net_unpaired_electrons": "0", "about": "No other spin of the crystal's own molecule was calculated. The monomer's spin was chosen separately."}, "sublimation": [{"change": "Zn4(C5H9O2)4(Et)4, crystal → Zn4(C5H9O2)4(Et)4, gas", "static_energy_kJ_per_mol": {"rev-vdW-DF2": 191.7, "r²SCAN-D4": 166.9, "r²SCAN+rVV10": 194.9, "PBE0-D4": 159.1, "range": "35.8 kJ/mol, 20% of their mean size"}, "enthalpy_at_298_K_kJ_per_mol": {"rev-vdW-DF2": 190.5, "r²SCAN-D4": 165.6, "r²SCAN+rVV10": 193.6, "PBE0-D4": 157.8, "range": "35.8 kJ/mol, 20% of their mean size"}, "entropy_at_298_K_and_1_bar_J_per_mol_K": 288, "zero_point_change_kJ_per_mol": -1.4}, {"change": "1/4 Zn4(C5H9O2)4(Et)4, crystal → ZnC7H14O2 (the monomer), gas", "static_energy_kJ_per_mol": {"rev-vdW-DF2": 131.8, "r²SCAN-D4": 141.1, "r²SCAN+rVV10": 151.5, "PBE0-D4": 136.1, "range": "19.7 kJ/mol, 14% of their mean size"}, "enthalpy_at_298_K_kJ_per_mol": {"rev-vdW-DF2": 128.8, "r²SCAN-D4": 138.1, "r²SCAN+rVV10": 148.4, "PBE0-D4": 133.1, "range": "19.6 kJ/mol, 14% of their mean size"}, "entropy_at_298_K_and_1_bar_J_per_mol_K": 212, "zero_point_change_kJ_per_mol": -1.4}], "vapour_pressure_over_the_crystal": {"°C": [25, 175, 225, 275], "log10_Pa": {"rev-vdW-DF2": [-6.5, 1.0, 2.5, 3.7], "r²SCAN-D4": [-8.1, 0.7, 2.6, 4.2], "r²SCAN+rVV10": [-9.9, -1.3, 0.5, 1.9], "PBE0-D4": [-7.1, 1.6, 3.4, 4.9], "range": [3.4, 2.9, 2.9, 3.0]}, "K_at_which_it_is_133_Pa_(1_Torr)": {"rev-vdW-DF2": 486, "r²SCAN-D4": 484, "r²SCAN+rVV10": 555, "PBE0-D4": 461, "range": "94 K, 19% of their mean size"}, "share_of_the_molecules_there": {"Zn4(C5H9O2)4(Et)4": {"rev-vdW-DF2": 0.0023, "r²SCAN-D4": 0.91, "r²SCAN+rVV10": 0.35, "PBE0-D4": 0.94}, "ZnC7H14O2 (the monomer)": {"rev-vdW-DF2": 1.0, "r²SCAN-D4": 0.087, "r²SCAN+rVV10": 0.65, "PBE0-D4": 0.06}}}, "parts_of_the_first_static_energy_kJ_per_mol": {"parting_the_rigid_molecules_in_rev-vdW-DF2": 198.1, "their_relaxing_in_the_gas_in_rev-vdW-DF2": -6.3, "the_D4_term_of_r²SCAN-D4": 119.8, "the_D4_term_of_PBE0-D4": 186.2}, "in_rev-vdW-DF2": {"mean_bonds_Å": {"measured": {"Zn–C": 1.945, "Zn–O": 2.081}, "relaxed_crystal": {"Zn–C": 1.969, "Zn–O": 2.115}, "gas": {"Zn–C": 1.966, "Zn–O": 2.108}}, "crystal": {"density_g_per_cm3": 1.534, "short_contacts_between_molecules_Å": {"H···H": 2.06, "C···H": 2.81, "C···C": 3.75}, "lowest_optical_modes_at_Γ_cm-1": "15 15 20 20 21 29 34 34 36 39 39 39", "space_group": "I4_1/a", "hall_symbol": "I 4bw -1bw", "cell_Å_and_degrees": [17.24, 17.24, 11.396, 90.0, 90.0, 90.0], "fractional_sites": "Zn 0.9148 0.0318 0.1025; O 0.9105 0.9541 0.3189; O 0.9700 0.9280 0.0900; C 0.8350 0.1800 0.1377; C 0.8419 0.9315 0.3822; C 0.8689 0.8643 0.4588; C 0.9203 0.8197 0.3717; C 0.9535 0.8838 0.2916; C 0.9441 0.8654 0.1618; C 0.8241 0.0924 0.1538; H 0.8827 0.2026 0.1925; H 0.7826 0.2141 0.1608; H 0.8491 0.1945 0.0459; H 0.7957 0.9123 0.3207; H 0.8211 0.9826 0.4302; H 0.9033 0.8870 0.5330; H 0.8208 0.8294 0.4937; H 0.8842 0.7795 0.3196; H 0.9662 0.7851 0.4134; H 0.0151 0.8971 0.3105; H 0.9772 0.8121 0.1407; H 0.8820 0.8531 0.1434; H 0.7727 0.0731 0.1036; H 0.8122 0.0787 0.2467"}, "gas": {"Zn4(C5H9O2)4(Et)4": {"search": "The learned potential OrbMol-v2 relaxed 96 shaken starts, with any groups turned, and no other isomer tried. DFT relaxed the shape that it has in the crystal's start, and the potential's lowest. The second ended lower, by 1.7 kJ/mol.", "ligand_atoms_at_bonding_distance": "Zn has 1 C and 3 O (×4)", "dipole_D": 0.59, "symmetry_within_0.3_Å": {"symmetry_number": 1, "is_chiral": true}, "lowest_modes_cm-1": "15 20 22 26 28 35 37 43 45 48 54 55", "structure_Å": "Zn -1.573 -0.817 -1.066; Zn -0.254 0.021 1.716; Zn 1.412 -1.630 -0.384; Zn 0.722 1.391 -1.001; O -3.312 -2.203 0.718; O -2.818 0.767 2.347; O 2.920 0.297 -2.655; O 1.982 3.017 1.055; O -0.508 -1.704 0.476; O -1.101 0.896 0.085; O 0.406 -0.572 -1.823; O 1.542 0.262 0.489; C -4.313 -0.374 -2.148; C 1.260 -0.963 4.061; C 4.219 -2.542 -0.462; C -0.015 4.190 -1.651; C -4.107 -3.336 0.331; C -3.119 1.749 3.353; C 3.686 1.094 -3.579; C 3.024 3.917 0.642; C -4.334 -4.088 1.637; C -4.489 2.280 2.945; C 4.022 0.148 -4.726; C 3.938 4.006 1.859; C -2.964 -3.951 2.327; C -4.366 2.345 1.410; C 2.722 -0.659 -4.842; C 3.947 2.549 2.357; C -2.371 -2.656 1.727; C -3.293 1.285 1.075; C 2.255 -0.774 -3.384; C 2.600 1.977 1.860; C -1.004 -2.888 1.093; C -2.124 1.870 0.294; C 0.749 -0.658 -3.202; C 2.781 0.713 1.031; C -2.977 -1.081 -2.417; C 0.018 -0.156 3.657; C 2.773 -3.044 -0.325; C 0.839 3.002 -2.117; H -4.756 -0.691 -1.189; H -5.063 -0.579 -2.934; H -4.193 0.721 -2.099; H 2.193 -0.472 3.738; H 1.262 -1.969 3.608; H 1.338 -1.102 5.155; H 4.499 -1.882 0.374; H 4.950 -3.371 -0.478; H 4.368 -1.957 -1.385; H 0.162 5.099 -2.255; H -1.092 3.967 -1.722; H 0.188 4.449 -0.599; H -3.563 -3.963 -0.405; H -5.020 -2.952 -0.145; H -2.357 2.555 3.354; H -3.093 1.240 4.327; H 3.081 1.953 -3.931; H 4.564 1.478 -3.037; H 3.565 3.510 -0.237; H 2.547 4.863 0.352; H -5.116 -3.580 2.223; H -4.637 -5.134 1.487; H -5.267 1.560 3.241; H -4.726 3.254 3.398; H 4.861 -0.508 -4.443; H 4.289 0.676 -5.654; H 3.488 4.672 2.612; H 4.943 4.384 1.618; H -2.320 -4.813 2.083; H -3.045 -3.898 3.422; H -5.318 2.142 0.901; H -4.024 3.345 1.091; H 1.977 -0.098 -5.434; H 2.861 -1.642 -5.313; H 4.784 1.990 1.904; H 4.051 2.474 3.448; H -2.304 -1.833 2.458; H -3.699 0.413 0.538; H 2.598 -1.724 -2.928; H 1.894 1.775 2.683; H -0.302 -3.232 1.880; H -1.083 -3.700 0.341; H -2.495 2.243 -0.681; H -1.704 2.736 0.844; H 0.264 -1.537 -3.674; H 0.387 0.249 -3.728; H 3.225 -0.072 1.675; H 3.495 0.909 0.205; H -2.569 -0.746 -3.387; H -3.147 -2.168 -2.522; H 0.049 0.847 4.121; H -0.891 -0.638 4.059; H 2.551 -3.776 -1.122; H 2.658 -3.597 0.624; H 0.575 2.735 -3.157; H 1.903 3.296 -2.147"}, "ZnC7H14O2 (the monomer)": {"search": "The learned potential OrbMol-v2 relaxed 72 shaken starts, with its groups turned and its ligands swung about the metal. DFT relaxed the shape that it has in the crystal's start, and the potential's lowest. The second ended lower, by 5.4 kJ/mol.", "net_unpaired_electrons": 0, "ligand_atoms_at_bonding_distance": "Zn has 1 C and 1 O", "dipole_D": 3.04, "symmetry_within_0.3_Å": {"symmetry_number": 1, "is_chiral": true}, "lowest_modes_cm-1": "41 49 60 90 104 126 179 230 234 263 316 323", "structure_Å": "Zn -0.630 -0.790 0.501; O -1.612 -0.333 -0.969; O 0.157 1.426 0.246; C 1.688 -2.171 1.646; C 1.591 1.584 0.213; C -1.668 1.041 -1.265; C 0.262 -1.693 1.961; C 2.015 0.944 -1.110; C 0.806 1.214 -2.039; C -0.312 1.724 -1.104; H 2.352 -1.339 1.361; H 1.706 -2.894 0.817; H 2.152 -2.665 2.518; H 1.999 1.101 1.112; H 1.834 2.663 0.240; H -2.404 1.568 -0.622; H -1.995 1.184 -2.315; H 0.273 -0.993 2.814; H -0.361 -2.546 2.273; H 2.957 1.363 -1.492; H 2.161 -0.139 -0.970; H 0.481 0.294 -2.545; H 1.038 1.966 -2.806; H -0.429 2.822 -1.184"}}}, "run_times": ["r²SCAN single point on a molecule, to choose its spin, in VASP (96 atoms): 164 s on 32 vCPUs (Intel Xeon).", "rev-vdW-DF2 relaxation of a crystal and its cell in VASP (192 atoms): 1,423 s on 16 vCPUs (Intel Xeon).", "rev-vdW-DF2 force constants of a crystal by finite differences in VASP, 3 runs (192 atoms): 4,558 to 9,111 s each on 16 vCPUs (Intel Xeon).", "phonons and free energies from the force constants, in Phonopy (192 atoms): 9 s on 4 vCPUs (AMD EPYC).", "single points on a crystal, up to r²SCAN+rVV10, in VASP (192 atoms): 3,179 s on 16 vCPUs (AMD EPYC).", "single points on a crystal, up to PBE0, in VASP (192 atoms): 28,624 s on 32 vCPUs (Intel Xeon).", "rev-vdW-DF2 single point on a molecule in its crystal's shape, in VASP (96 atoms): 465 s on 32 vCPUs (AMD EPYC).", "a search of a molecule's shapes, with the learned potential OrbMol-v2, 4 runs (24 to 96 atoms): 11 to 1,842 s each on 8 vCPUs (AMD EPYC, Intel Xeon).", "rev-vdW-DF2 relaxation of a molecule in VASP, 2 runs (96 atoms): 2,129 to 2,656 s each on 32 vCPUs (AMD EPYC, Intel Xeon).", "rev-vdW-DF2 force constants of a molecule by finite differences in VASP, 29 runs (96 atoms): 1,389 to 3,707 s each on 32 vCPUs (AMD EPYC, Intel Xeon).", "single points on a molecule, up to r²SCAN+rVV10, in VASP (96 atoms): 1,337 s on 32 vCPUs (Intel Xeon).", "single points on a molecule, up to PBE0, in VASP (96 atoms): 1,068 s on 32 vCPUs (Intel Xeon).", "r²SCAN single point on a molecule, to choose its spin, in VASP (24 atoms): 44 s on 16 vCPUs (AMD EPYC).", "rev-vdW-DF2 relaxation of a molecule in VASP, 2 runs (24 atoms): 320 to 680 s each on 16 vCPUs (Intel Xeon).", "rev-vdW-DF2 force constants of a molecule by finite differences in VASP, 3 runs (24 atoms): 1,392 to 1,729 s each on 16 vCPUs (AMD EPYC, Intel Xeon).", "single points on a molecule, up to r²SCAN+rVV10, in VASP (24 atoms): 245 s on 16 vCPUs (AMD EPYC).", "single points on a molecule, up to PBE0, in VASP (24 atoms): 106 s on 16 vCPUs (AMD EPYC)."]}